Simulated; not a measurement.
{"formula": "Li3P", "space_group": "P6_3/mmc", "property": "lattice thermal conductivity", "of": {"temperature_K": 300}, "method": {"name": "the phonons' Boltzmann equation with three-phonon, four-phonon and isotope scattering, and wave-like tunnelling between branches, on forces from r²SCAN", "program": "The DFT code, phono3py 4.13 and FourPhonon 1.3, with our own scripts for the force constants", "known_error": "In our test of r²SCAN near 300 K on 7 crystals with such strongly damped phonons, it was typically a factor of 1.4 from the measured value, and mostly too low."}, "notes": ["The conductivity is a mean over directions, for the perfect lattice as it is at 0 K, whether or not that survives to this temperature.", "The force constants were fitted to the forces in 78 randomly displaced supercells, with Born charges found by perturbation theory with r²SCAN.", "The strongest bonds set the cubic forces' share, which says little of a loosely held atom.", "The carriers' medians are weighted by the heat that each mode carries, and that of the free path needn't be the product of the other two. These medians follow whichever modes still carry the heat, so more scattering can raise them.", "Branches are counted from the lowest at each wavevector.", "The phonons' mesh has 1,183 wavevectors, and a listed mode's share of the heat is that of all its equivalent wavevectors together. The modes nearest Γ also stand for the longer waves that the mesh misses, so their shares, and those of the lowest frequencies, depend on the mesh.", "Tunnelling between branches is in the conductivity, and is left out of the shares of the heat and of the medians.", "An element's sites are numbered in the order in which the structure lists them.", "Wavevectors q are in the reciprocal axes of the conventional cell."], "caution": "Some of these results are doubtful; see the notes after them.", "structure": {"cell": {"a": 4.229, "c": 7.557}, "sites": [["Li", "2b", 0, 0, 0.25], ["Li", "4f", "1/3", "2/3", 0.5843], ["P", "2c", "1/3", "2/3", 0.25]], "relaxed_in": "r²SCAN", "starting_structure": "a measured one from the Crystallography Open Database"}, "values": {"conductivity_W_per_m_K": 3.6, "conductivity_by_axis_W_per_m_K": {"a": 3.7, "b": 3.7, "c": 3.4}, "isotopically_pure_conductivity_W_per_m_K": 3.6, "conductivity_in_100_nm_grains_W_per_m_K": 3.1, "conductivity_by_axis_within_one_100_nm_grain_W_per_m_K": {"a": 3.2, "b": 3.2, "c": 2.8}, "frequency_below_which_heat_is_carried_in_100_nm_grains_cm-1": {"50%": 117, "90%": 246}, "percent_of_heat_by_the_lowest_three_branches_in_100_nm_grains": 62, "lattice_thermal_diffusivity_mm2_per_s": 1.5, "isochoric_heat_capacity_MJ_per_m3_K": 2.34, "heat_carriers": {"median_free_path_nm": 8.8, "median_speed_km_per_s": 4.2, "median_lifetime_ps": 1.8, "percent_of_heat_capacity_that_carries_half_the_heat": 1.4}, "frequency_below_which_heat_is_carried_cm-1": {"50%": 104, "90%": 230}, "percent_of_heat_by_frequency_cm-1": {"0 to 50": 13, "50 to 100": 33, "100 to 150": 23, "150 to 200": 16, "200 to 250": 7, "250 to 300": 2, "300 to 350": 2, "over 350": 3}, "percent_of_heat_by_branch": {"1": 22, "2": 21, "3": 24, "4": 6, "5": 8, "6": 4, "7 to 24": 14}, "modes_that_carry_the_most_heat": [{"branch": 3, "at": "q = (1/13, 0, 1/7)", "equivalent_wavevectors": 12, "frequency_cm-1": 69, "speed_km_per_s": 7.1, "lifetime_ps": 5.2, "percent_of_heat": 4.7}, {"branch": 3, "at": "q = (1/13, 0, 0)", "equivalent_wavevectors": 6, "frequency_cm-1": 58, "speed_km_per_s": 8.2, "lifetime_ps": 5.7, "percent_of_heat": 4.0}, {"branch": 1, "at": "q = (1/13, 0, 0)", "equivalent_wavevectors": 6, "frequency_cm-1": 29, "speed_km_per_s": 4.1, "lifetime_ps": 20, "percent_of_heat": 3.7}, {"branch": 2, "at": "q = (1/13, 0, 1/7)", "equivalent_wavevectors": 12, "frequency_cm-1": 54, "speed_km_per_s": 5.7, "lifetime_ps": 5.8, "percent_of_heat": 3.4}, {"branch": 2, "at": "q = (1/13, 0, 0)", "equivalent_wavevectors": 6, "frequency_cm-1": 37, "speed_km_per_s": 5.1, "lifetime_ps": 9.6, "percent_of_heat": 2.7}, {"branch": 1, "at": "q = (1/13, 0, 1/7)", "equivalent_wavevectors": 12, "frequency_cm-1": 45, "speed_km_per_s": 4.7, "lifetime_ps": 6.4, "percent_of_heat": 2.5}, {"branch": 3, "at": "q = (1/13, 0, 2/7)", "equivalent_wavevectors": 12, "frequency_cm-1": 108, "speed_km_per_s": 7.0, "lifetime_ps": 2.9, "percent_of_heat": 2.0}, {"branch": 3, "at": "q = (0, 0, 1/7)", "equivalent_wavevectors": 2, "frequency_cm-1": 53, "speed_km_per_s": 8.3, "lifetime_ps": 8.3, "percent_of_heat": 2.0}], "heat_capacity_weighted_anharmonic_linewidth_percent_of_frequency": 5.6, "cubic_forces_at_classical_thermal_displacements_percent_of_harmonic": 20, "four_phonon_percent_of_heat_carrying_phonons_scattering": 10, "tunnelling_percent_of_conductivity": 14}, "ground_state": {"method": "r²SCAN", "program": "dft", "energy_above_hull_meV_per_atom": 0, "magnetic_order": "none"}, "notes_on_the_results": {"notes": ["The conductivity would be 10% higher without four-phonon scattering, and unchanged in the relaxation-time approximation.", "Our own correction for the longest sound waves, which phono3py's mesh samples poorly, gives 10% of the conductivity.", "The grains' walls are taken to scatter every phonon. The conductivity in grains includes 0.50 W/(m K) of tunnelling, which was calculated again with the walls' scattering added to the modes' widths. The values by axis within one grain include tunnelling.", "Tunnelling isn't calculated again for the mean values without four-phonon scattering and with one isotope of each element, but is held at 0.50 W/(m K).", "By the fitted force constants, the lowest optical mode at Γ is 132 cm⁻¹, moving the atoms mostly perpendicular to c, with 81% of its kinetic energy on P and 19% on Li (14% on Li1); and the lowest mode of the waves that double the cell, at A, is 87 cm⁻¹, moving the atoms mostly perpendicular to c, with 65% of its kinetic energy on P and 35% on Li (21% on Li2 and 13% on Li1). A mode can be low because its atoms are heavy, so these shares needn't show which atom is held most loosely.", "At 300 K its phonons are strongly damped. Heat then also shifts their frequencies, which is left out, and can change the value by a third or more.", "A separate calculation of its harmonic spectrum, by frozen waves, found no imaginary mode at its own wavevectors.", "The remaining notes are on the crystal's structure and ground state.", "Learned potentials relaxed some other structures of this formula and put them higher, and DFT didn't calculate them, so one may still be lower.", "At its size, the gap in r²SCAN is typically 20 to 40% too narrow, by our tests, and can be under half the real one."]}, "run_times": {"this_property": ["Drawing of randomly displaced supercells: 1 s on 4 vCPUs (Intel Xeon).", "r²SCAN single point, 40 runs: from 5 s (40 atoms, 12 k-points) to 10 s (40 atoms, 36 k-points) on 16 vCPUs (AMD EPYC), summing to 4.3 min.", "r²SCAN single point, 42 runs: from 7 s (24 atoms, 18 k-points) to 13 s (32 atoms, 12 k-points) on 4 vCPUs (AMD EPYC), summing to 6.7 min.", "r²SCAN DFPT permittivity and Born charges with their ground state (8 atoms, 196 k-points, further k-points of its own for the field's response): 16 s on 4 vCPUs (AMD EPYC).", "phono3py and FourPhonon, phonon Boltzmann transport with three-phonon scattering and randomly sampled four-phonon processes, after a fit of force constants to given forces (8 atoms, 1,183 three-phonon q-points): 1.9 min on 16 vCPUs (Intel Xeon).", "Together these used 2.1 vCPU-hours."]}}